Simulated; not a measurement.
{"formula": "Sc6Si2Te3Se", "space_group": "C2/m", "property": "Bader charges", "method": {"name": "r²SCAN, with Bader's analysis of the density", "program": "our DFT code", "known_error": "In our tests on over 100 crystals, our DFT code's and VASP's mean charges of an element differed by 0.01 e in the median, and by about 0.3 e at most, in perchlorates, where our DFT code's match a calculation with all the electrons."}, "notes": ["A Bader charge is not an oxidation state: in a salt it's usually smaller, and in an alloy it also counts how the atoms share the space.", "Our own script averages the atoms' charges, and gives any maximum of the density on a bond between two like atoms of a non-metal or metalloid to those atoms.", "Electrons between the atoms, as in an electride, count as an atom's unless the density has a maximum there.", "The values leave out spin–orbit coupling."], "structure": {"cell": {"a": 17.638, "b": 3.983, "c": 8.126, "beta": 104.59}, "sites": [["Sc", "4i", 0.1645, 0, 0.6117], ["Sc", "4i", 0.1743, 0, 0.0649], ["Sc", "4i", 0.4867, 0, 0.2579], ["Si", "4i", 0.3326, 0, 0.1658], ["Te", "2a", 0, 0, 0], ["Te", "4i", 0.3368, 0, 0.6643], ["Se", "2c", 0, 0, 0.5]], "relaxed_in": "r²SCAN", "starting_structure": "a calculated one from the Alexandria database"}, "values": {"mean_charges_e": {"Sc": 1.59, "Si": -2.02, "Te": -1.32, "Se": -1.5}, "mean_basin_volumes_Å3": {"Sc": 11.9, "Si": 31.7, "Te": 36.9, "Se": 30.4}}, "ground_state": {"method": "r²SCAN", "program": "our DFT code", "energy_above_hull_meV_per_atom": 9, "magnetic_order": "none"}, "run_times": {"this_property": ["Our DFT code, r²SCAN single point with Bader charges (12 atoms, 405 k-points): 22 s on 16 vCPUs (AMD EPYC)."]}}